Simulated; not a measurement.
{"subject": "Segregation of B as an interstitial to the coincidence interface of RuAl(110) with Si-terminated 3C-SiC(111)", "series": ["Guests as interstitials at the coincidence interface of RuAl(110) with Si-terminated 3C-SiC(111), in which the guest changes", "B as an interstitial at the interfaces of RuAl (CsCl type), in which the other material or the faces that meet changes"], "method": "Plane-wave PAW r²SCAN, at a cutoff of 450 eV, with no spin–orbit coupling, zero-point energy or entropy. The periodic cell has 316 sites and one guest for every 1.64 nm² of the interface, 12.3 Å from its images. Its size is fixed, and its second interface, whose atoms are held, is 12.6 Å away across the RuAl. The learned potential PET-MAD proposed forms at the interface from 66 starts. r²SCAN relaxed 10 of those forms, mostly the likeliest to be lowest. The perfect crystal, in a cell of 128 sites, was searched likewise. Throughout, the perfect crystal included, the guest is an added atom. It may prefer another sort of site, which isn't compared here. A guest beside a vacancy wasn't tried, and a large one may lie lower there. Nor was it tried on the sites of the SiC or inside that, where it may lie lower. Relaxations ran to 0.015 eV/Å, looser than the program's default, on 3 k-points with a Gaussian smearing of 0.25 eV. Each energy is a single point on 15 k-points, at a smearing of 0.15 eV, with a search for lower electronic states, extrapolated to no smearing. In those the program solves a few k-points and interpolates to the rest, which isn't its default, and the search's trials take a coarser mesh. The other cells' meshes are about as dense. The other methods are such single points on r²SCAN's lowest structures, scaled to their own volume of RuAl: PBEsol (390 eV, lengths × 0.9975) and RPBE (390 eV, lengths × 1.0131). Neighbours are an element's atoms up to 1.25 times as far as its nearest. A segregation energy is a form's energy less that of the guest's lowest form in the perfect crystal, so a negative one means that the interface binds it. Whether the guest would dissolve or precipitate isn't tested.", "known_errors": "In our tests on 6 cases at interfaces, twice the area moved the lowest segregation energy by 0.04 eV on average (8% of the mean size, and at most 0.11 eV), and the change in the work of separation by 0.07 eV on average (8% of the mean size, and at most 0.18 eV). Harder searches on other potentials found a form over 0.05 eV lower, in the bulk or at the interface, in none of 20 random cases, and on the faces in 4 of 20. None of those tests had a compound wire or SiO2. An added guest in a conducting compound has many forms. ", "lab_check": "Too few measurements could be compared to pass or fail our segregation energies at interfaces. Against the only one, a loosely measured enthalpy at Al's interface with Al₂O₃, r²SCAN bound the guest too weakly, by 57% of the measured size.", "clean_interface": {"method": "r²SCAN", "surface_cells_of_wire_and_partner": [13, 20], "angle_between_their_shortest_lattice_vectors_deg": 16.1, "wire_strain_percent": 0, "partner_principal_strains_percent": [0.8, -1.3], "wire_thickness_A": 12.6, "partner_thickness_A": 10.4, "wire_atoms_in_a_full_layer": 26, "wire_atoms_added_at_the_interface": 0, "wires_outer_layers": [{"atoms": 26, "spacing_from_the_partners_first_layer_A": 2.27}], "pairs_across_the_interface": {"Al-C": {"shortest_A": 3.01}, "Al-Si": {"shortest_A": 2.57, "within_2.78_A": {"pairs_per_nm2": 5.5, "mean_A": 2.66}}, "Ru-C": {"shortest_A": 2.39, "within_2.66_A": {"pairs_per_nm2": 2.4, "mean_A": 2.45}}, "Ru-Si": {"shortest_A": 2.36, "within_3.08_A": {"pairs_per_nm2": 14.7, "mean_A": 2.55}}}, "work_of_separation_J_m2": 3.78, "work_of_parting_one_layer_within_the_wire_J_m2": 4.19, "found_by": "learned potentials' searches over translations and the number of the wire's formula units, with the lowest forms relaxed in r²SCAN. The orientation and termination were chosen, and the interface was kept sharp."}, "doubts": ["Some of these results are doubtful; see the notes after them."], "in_the_perfect_crystal": [{"form": "interstitial", "r²SCAN": {"nearest_site_of_the_clean_cell_A": 1.49, "guest_to_neighbours_A": {"Al": [1.97, 1.97], "Ru": [2.04, 2.04, 2.04, 2.04]}, "guest_Voronoi_volume_A3": 8.2, "largest_move_of_the_host_A": 0.48, "guest_Bader_charge_e": -1.05}}], "at_the_interface": [{"form": "interstitial, 0.2 Å from the plane, towards the SiC", "such_places_per_nm2": 0.61, "r²SCAN": {"nearest_site_of_the_clean_cell_A": 1.63, "guest_to_neighbours_A": {"C": [1.61], "Ru": [2.05, 2.13], "Si": [2.06, 2.11, 2.18]}, "guest_Voronoi_volume_A3": 8.9, "largest_move_of_the_host_A": 0.19, "guest_Bader_charge_e": -0.06, "segregation_energy_eV": -1.4}}, {"form": "interstitial, 0.2 Å from the plane, towards the SiC", "such_places_per_nm2": 0.61, "r²SCAN": {"nearest_site_of_the_clean_cell_A": 1.7, "guest_to_neighbours_A": {"C": [1.6], "Ru": [2.01, 2.08], "Si": [2.03, 2.09, 2.24]}, "guest_Voronoi_volume_A3": 8.8, "largest_move_of_the_host_A": 0.33, "guest_Bader_charge_e": 0.03, "segregation_energy_eV": -0.94}}, {"form": "interstitial, 0.3 Å from the plane, towards the SiC", "such_places_per_nm2": 0.61, "r²SCAN": {"nearest_site_of_the_clean_cell_A": 1.6, "guest_to_neighbours_A": {"C": [1.56], "Ru": [2.01, 2.08], "Si": [2.07, 2.07, 2.12]}, "guest_Voronoi_volume_A3": 8.4, "largest_move_of_the_host_A": 0.22, "guest_Bader_charge_e": 0.0, "segregation_energy_eV": -0.47}}, {"form": "interstitial, 0.3 Å from the plane, towards the SiC", "such_places_per_nm2": 0.61, "r²SCAN": {"nearest_site_of_the_clean_cell_A": 1.59, "guest_to_neighbours_A": {"C": [1.57], "Ru": [2.0, 2.11], "Si": [2.03, 2.04, 2.32]}, "guest_Voronoi_volume_A3": 8.4, "largest_move_of_the_host_A": 0.24, "guest_Bader_charge_e": -0.1, "segregation_energy_eV": -0.41}}, {"form": "interstitial, 1.9 Å from the plane", "such_places_per_nm2": 0.61, "r²SCAN": {"nearest_site_of_the_clean_cell_A": 1.28, "guest_to_neighbours_A": {"Ru": [1.91, 1.94], "Al": [2.27, 2.27, 2.28, 2.32]}, "guest_Voronoi_volume_A3": 10.5, "largest_move_of_the_host_A": 0.65, "guest_Bader_charge_e": -0.8, "segregation_energy_eV": -0.27}}, {"form": "interstitial, 0.1 Å from the plane, towards the SiC", "such_places_per_nm2": 0.61, "r²SCAN": {"nearest_site_of_the_clean_cell_A": 1.65, "guest_to_neighbours_A": {"C": [1.66], "Si": [1.97, 2.26, 2.26], "Al": [2.16, 2.2], "Ru": [2.21, 2.62]}, "guest_Voronoi_volume_A3": 9.0, "largest_move_of_the_host_A": 0.21, "guest_Bader_charge_e": -0.88, "segregation_energy_eV": -0.22}}], "lowest_form": {"segregation_energy_eV": {"r²SCAN": -1.4, "PBEsol": -1.52, "RPBE": -1.3}, "agreement": "The methods agree on the sign. In r²SCAN, PBEsol and RPBE the interface binds the guest. They span 0.22 eV, or 14% of the largest."}, "cohesion": {"method": "The cell is parted between its two materials by 13 Å of vacuum, with a dipole correction, and relaxed. The change in the work of separation is the guest's energy on the faces less that in its lowest form at the interface (Rice and Wang's measure), so a positive one strengthens it and a negative one embrittles it. This is ideal brittle parting, with no plasticity, and it matters only as far as the guest gathers there. r²SCAN relaxed 3 of the potential's forms on the faces. The two materials stay joined at the cell's second interface.", "lab_check": "This sort missed its lab check, of the sign of a guest's effect on adhesion. With the guest in the lowest form that counted on either face, r²SCAN (in some cases r²SCAN+rVV10) had the right sign in 12 of 13 cases where it lowers a measured adhesion, and in 6 of 11 where it raises one (3 of 11 before we found values on oxides' faces unsound, and stopped counting them). With the guest kept on the wire's face those were 9 of 13 and 9 of 11. Most of the measurements are loose, and a bare face can be far more reactive than a real one.", "doubts": ["Some of these results are doubtful; see the notes after them."], "with_the_guest_on_the_face_of_the_wire": {"form": "added, 1.2 Å beyond the outermost plane of the face of RuAl", "r²SCAN": {"guest_to_neighbours_A": {"Ru": [1.93, 1.93], "Al": [2.42, 2.43]}, "largest_move_of_the_host_A": 0.07, "guest_Bader_charge_e": -0.22, "change_in_work_function_eV": 0.1, "segregation_energy_eV": -1.12}, "change_in_work_of_separation_eV_per_guest": {"r²SCAN": 0.28, "PBEsol": 0.42, "RPBE": 0.3}, "at_this_coverage": {"r²SCAN": {"J_m2": 0.03, "percent_of_the_clean_work": 0.7}}, "agreement": "The methods agree on the sign. In r²SCAN, PBEsol and RPBE it raises the work of this parting, which may not be the easiest. They span 0.14 eV, or 33% of the largest."}, "with_the_guest_on_the_face_of_the_other_material": {"form": "added, 1.0 Å beyond the outermost plane of the face of SiC", "r²SCAN": {"guest_to_neighbours_A": {"C": [1.83], "Si": [1.98, 1.98, 1.98]}, "largest_move_of_the_host_A": 0.23, "guest_Bader_charge_e": -1.21, "change_in_work_function_eV": -0.02, "segregation_energy_eV": -1.47}, "change_in_work_of_separation_eV_per_guest": {"r²SCAN": -0.08, "PBEsol": -0.2, "RPBE": -0.24}, "at_this_coverage": {"r²SCAN": {"J_m2": -0.01, "percent_of_the_clean_work": -0.2}}, "agreement": "The methods agree on the sign. In r²SCAN, PBEsol and RPBE it lowers the work of this parting, which may not be the easiest. They span 0.16 eV, or 67% of the largest."}, "notes_on_the_results": {"doubts": ["A form on the faces that relaxed about 0.6 eV lower isn't counted, since in it the guest has sunk into the other material, or displaced one of its atoms.", "In r²SCAN, PBEsol and RPBE, on the faces, the cell without the guest is magnetic, and the guest can change its moments."]}}, "structure": {"about": "The lowest form at the interface, relaxed in r²SCAN, in Å, from the guest outwards. The interface is normal to z.", "cell": [[-8.948, 8.436, 0.0], [-5.965, -12.655, 0.0], [-0.541, -0.177, 22.971]], "atoms": "B 0.00 0.00 0.00; C 0.10 -0.08 1.60; Ru 1.35 -0.54 -1.44; Si -0.46 1.73 1.01; Si -1.31 -1.35 0.95; Ru -1.56 -0.58 -1.32; Si 1.95 -0.50 0.83; Al -0.18 1.59 -1.56; Al -0.18 -2.73 -1.49; C -2.19 2.00 1.57; C 0.85 2.88 1.63; C -0.66 -2.99 1.58; Si 0.12 -0.08 3.48; C -2.93 -0.94 1.71; Al 2.77 1.58 -1.54; C 3.08 0.80 1.56; C 2.37 -2.18 1.57; Al -0.20 -0.50 -3.54; Si -3.44 0.66 0.90; Si 1.07 -3.37 0.97; Si 2.55 2.50 0.91; Al -3.12 1.66 -1.50; Al 2.77 -2.62 -1.49; Ru 1.32 1.61 -3.55; Ru 1.16 3.75 -1.34; Ru -1.68 1.62 -3.53; Ru -1.59 3.73 -1.35; Al -3.08 -2.60 -1.52; C -1.61 0.33 4.10; C 1.37 1.17 4.10; C 0.63 -1.78 4.09; Ru 4.29 -0.50 -1.35; Si -2.14 2.00 3.46; Si -2.59 3.69 0.83; Al 2.85 -0.49 -3.55; Ru 1.31 -2.63 -3.52; Si 0.87 2.86 3.50; Si -0.64 -3.02 3.47; Si 0.42 4.56 0.86; Si -2.88 -0.94 3.54; Si 3.09 0.76 3.45; Ru -1.64 -2.61 -3.56; Ru -4.54 -0.54 -1.17; Si 2.37 -2.19 3.46; Al -3.16 -0.48 -3.49; Si -1.89 -4.27 0.85; Si -4.18 -2.11 0.93; Si 4.80 0.29 0.86; Si 4.10 -2.56 0.89; Al -0.17 3.73 -3.56; Ru 1.33 -4.91 -0.86; Ru -1.74 -4.72 -1.46; C -0.88 3.28 4.07; C -1.35 5.00 1.48; C -2.36 -2.63 4.12; C -3.61 -3.84 1.55; C -5.14 1.17 1.59; C 3.61 -0.93 4.08; C 3.86 3.71 1.48; C 1.60 -5.11 1.50; Ru 4.14 3.78 -0.94; C 5.35 -1.36 1.60; Ru 4.30 1.67 -3.48; Al 2.77 3.72 -3.45; Ru 1.31 -0.50 -5.61; Al -0.18 1.63 -5.63; Ru -1.69 -0.48 -5.62; Al -0.17 -4.74 -3.49; Al -3.15 3.75 -3.43; Ru -4.64 1.65 -3.47; Ru -4.59 3.90 -0.96; C -3.87 2.43 4.07; Ru 4.30 -2.63 -3.49; Al 5.76 1.61 -1.44; Al -0.13 5.96 -1.53; C -4.34 4.13 1.46; C 2.14 4.12 4.08; Si -1.36 4.97 3.41; Si -1.60 0.33 5.98; C -4.62 -0.53 4.10; Al -0.18 -2.60 -5.65; C -0.12 -4.72 4.07; C 1.64 5.83 1.57; Si 1.38 1.17 5.99; Si -6.22 -0.19 0.82; Si 0.64 -1.79 5.99; Si -5.12 1.16 3.46; C 4.35 2.01 4.08; C 2.86 -3.90 4.05; Si -3.61 -3.87 3.45; C -1.37 -5.97 1.58; Si 3.87 3.69 3.44; Ru -4.66 -2.56 -3.52; C -5.90 -1.85 1.60; Si 1.60 -5.14 3.45; C 6.06 1.55 1.55; Si 0.33 -6.37 0.94; Al 2.81 -4.71 -3.40; Si 3.37 5.43 0.95; Al 2.80 1.62 -5.61; Si 5.35 -1.36 3.46; Si 5.65 3.24 0.88; Si 3.33 -5.59 0.95; Al 2.68 5.86 -1.54; Al -3.17 1.63 -5.63; Al -3.18 -4.69 -3.58; Ru -4.63 -4.66 -1.43; Al 5.81 -0.46 -3.44; C -0.35 1.59 6.59; Al 2.81 -2.60 -5.62; Al -6.17 -2.53 -1.49; C -1.09 -1.36 6.61; Al -3.06 5.92 -1.53; Si -0.87 3.27 5.96; Ru 1.32 3.75 -5.62; C 1.89 -0.53 6.61; Si -4.35 4.11 3.42; Ru -1.70 3.74 -5.61; Si 1.63 5.82 3.45; Si -2.35 -2.63 6.00; Al -3.17 -2.58 -5.64; Ru 1.29 5.85 -3.59; Al -0.29 -6.82 -1.56; Al -6.13 -0.46 -3.40; Ru -1.65 5.85 -3.55; Si 3.62 -0.94 5.97; Si -5.86 -1.82 3.47; Si -1.37 -5.99 3.46; Si -1.84 6.76 0.90; Ru 4.32 -0.48 -5.58; Si 6.08 1.57 3.44; Ru -4.67 -0.46 -5.58; C -3.11 5.37 4.05; Ru 1.32 -4.71 -5.58; C -3.34 0.72 6.60; C -0.11 6.20 4.10; Si -3.85 2.41 5.97; Ru -1.67 -4.70 -5.63; C 2.65 2.42 6.62; Si -4.59 -0.54 5.98; Si 2.14 4.10 5.98; C 1.13 -3.49 6.62; C -3.09 -5.57 4.08; C -5.33 -3.48 4.12; Al 2.91 -6.84 -1.49; Si -0.11 -4.74 5.97; Si 1.11 7.52 0.90; Si 4.37 1.99 5.98; Si 2.87 -3.91 5.96; Al 5.77 3.76 -3.43; Al -0.19 -0.48 -7.71; Ru 1.32 -6.80 -3.45; Ru -1.71 -6.84 -3.53; Ru 4.28 3.74 -5.58; C -2.61 3.68 6.58; Ru 1.31 1.63 -7.73; C 0.40 4.51 6.61; Ru -1.66 1.63 -7.71; C -4.08 -2.22 6.61; C -0.58 7.89 1.69; C -1.84 -4.33 6.61; Al -0.19 5.86 -5.67; C 4.11 -2.64 6.57; Al 2.80 -0.49 -7.69; C 4.88 0.29 6.61; C 2.09 -6.84 4.04; Al 5.78 1.65 -5.61; Ru 7.26 1.70 -3.48; Ru -1.63 8.00 -1.26; Ru 1.31 -2.59 -7.73; C 0.91 -8.10 1.42; Ru -1.68 -2.58 -7.76; Al -3.19 -0.47 -7.73; Ru 4.29 -4.71 -5.57; Al -0.19 3.75 -7.71; Si -3.10 5.37 5.95; Al 2.80 5.86 -5.67; Si -0.11 6.20 5.99; Si -0.36 1.60 8.48; Si -1.07 -1.34 8.50; Si -0.60 7.90 3.51; Si 1.88 -0.52 8.49; Al -3.18 5.85 -5.62; Al -6.16 -2.57 -5.62; C -0.85 -7.70 4.02; Al -0.20 8.00 -3.49; Si -5.32 -3.48 5.98; Si -3.09 -5.59 5.97; Al -0.19 -6.81 -5.61; Si 0.89 -8.13 3.39; Ru 4.26 1.63 -7.70; Ru 1.21 -8.83 -1.08; Al 2.78 3.75 -7.71; Al -0.19 -4.69 -7.72; C -6.33 -0.12 6.56; C 3.39 5.37 6.57; C 0.16 -0.06 9.14; Al -3.19 3.73 -7.72; Ru -4.68 1.63 -7.71; Si -3.33 0.73 8.52; C 0.38 -6.44 6.56; Ru 4.29 -2.60 -7.73; Al 2.79 -6.80 -5.60; C 5.61 3.26 6.59; Si 2.65 2.40 8.54; C 3.36 -5.61 6.58; Si 1.16 -3.56 8.53; Si 2.11 -6.86 5.95; Ru -4.66 -2.56 -7.74; Al 2.79 -4.70 -7.72; C -2.10 2.00 9.06; C -1.85 6.62 6.60; C -2.35 8.32 4.10; Al -3.17 -4.68 -7.73; C 0.93 2.80 9.13; Si -1.17 9.48 0.92; Si -2.61 3.68 8.47; C -2.81 -1.01 9.12; Si 0.40 4.49 8.52; Al 5.78 -0.47 -7.70; C 3.17 0.69 9.09; C -0.61 -3.05 9.14; Si -4.09 -2.22 8.50; Si -1.85 -4.35 8.49; C 2.35 -2.23 9.18; Si -0.85 -7.71 5.94; Si 4.13 -2.66 8.46; Ru 1.31 5.87 -7.75; Si 4.90 0.30 8.52; Ru -1.69 5.85 -7.72; Ru 1.29 7.97 -5.63; Al -6.15 -0.47 -7.71; Ru -1.68 7.98 -5.58; Ru 1.31 -0.50 -9.81; Al -0.15 1.64 -9.81; Ru -1.67 -0.47 -9.86; C 1.16 7.48 6.60; Al -0.21 -2.58 -9.87; Al 5.77 3.74 -7.68; Al -3.14 1.65 -9.73; Ru 1.27 -6.80 -7.71; Al 2.76 1.65 -9.85; C -1.35 4.89 9.12; Ru -1.67 -6.79 -7.76; C -5.05 1.12 9.08; Si -2.34 8.32 5.98; Si -6.30 -0.10 8.44; Al 2.81 -2.60 -9.83; Ru 1.31 -8.89 -5.56; C -3.56 -3.91 9.17; Si 3.39 5.38 8.47; Ru 1.28 3.78 -9.83; Ru -1.68 3.75 -9.82; C 1.65 -5.27 9.10; Al -3.16 -2.57 -9.86; Si 0.39 -6.49 8.46; C 3.93 3.70 9.22; Si 5.66 3.24 8.49; C 1.36 -9.81 4.06; Ru 4.27 -0.49 -9.81; Ru 7.27 1.65 -7.70; C 5.39 -1.45 9.17; Si 3.38 -5.65 8.49; C 1.66 5.78 9.05; C -4.38 4.10 9.11; Si -1.81 6.60 8.51; C -5.81 -1.79 9.09; Ru -4.69 -0.42 -9.89; Ru 1.28 -4.66 -9.85; C -1.33 -6.01 9.11; Ru -1.67 -4.68 -9.88; C 6.16 1.55 9.06; Al -0.20 7.98 -7.72; Ru 0.69 1.50 10.98; Al -0.65 -0.58 11.14; Ru 0.72 -2.75 10.90; Ru 4.26 3.75 -9.79; Ru -2.17 -2.70 10.78; Si 1.14 7.47 8.49; Al 5.70 1.64 -9.73; Al 2.28 -0.64 11.18; Ru -2.24 1.54 11.10; Al -0.23 5.88 -9.81; Si 1.37 -9.82 5.95; Al -3.64 -0.65 11.07; C -1.09 9.59 6.58; Al -0.77 3.62 11.09; Ru 3.69 1.44 11.03; Ru 4.27 -4.72 -9.88; Al 2.81 5.87 -9.89; Al -6.12 -2.58 -9.81; Ru 3.74 -2.81 10.89; Al -3.18 5.85 -9.82; Al 2.19 3.55 11.14; Al -0.18 -6.80 -9.88; C -0.57 7.89 9.04; Al -0.76 -4.96 11.08; Al 2.71 -6.78 -9.76; Al -3.74 3.56 11.08; C 0.93 -8.15 9.08; Al 2.18 -4.85 11.10; Al 5.19 -0.68 11.16; Ru -5.18 1.36 11.17; Ru 0.80 5.72 10.96; Ru -5.24 -2.67 11.03; Ru -2.18 5.70 11.05; Al -3.68 -4.83 11.12; Ru 1.31 7.97 -9.86; Ru -1.70 8.00 -9.83; Al 5.18 3.58 11.18; Si -1.08 9.59 8.48; Al -6.80 -0.75 11.02; Ru 6.54 1.47 11.16; Ru 0.88 -7.01 10.98; Ru -2.18 -7.07 10.92; Ru 1.29 -8.93 -9.81; Al -0.74 7.84 11.09"}, "notes_on_the_results": {"doubts": ["In r²SCAN, at the interface, the cell without the guest is magnetic, which may be an artefact."]}, "run_times": ["relaxations with the learned potential PET-MAD, which propose the guest's sites, 4 runs (128 to 316 atoms): 141 to 847 s each on 16 vCPUs (AMD EPYC, Intel Xeon).", "r²SCAN relaxation, 3 runs (128 to 129 atoms): 93 to 154 s each on 8 vCPUs (AMD EPYC).", "r²SCAN single point, with a search for lower electronic states, in the DFT code, 2 runs (128 to 129 atoms): 162 to 328 s each on 16 vCPUs (AMD EPYC).", "PBEsol stresses of the perfect crystal, for its lattice, in the DFT code (2 atoms): 5 s on 16 vCPUs (AMD EPYC).", "PBEsol single point, with a search for lower electronic states, in the DFT code (129 atoms): 65 s on 16 vCPUs (AMD EPYC).", "PBEsol single point, with a search for lower electronic states, in the DFT code, 4 runs (128 to 317 atoms): 22 to 47 s each on one H100.", "RPBE stresses of the perfect crystal, for its lattice, in the DFT code (2 atoms): 5 s on 16 vCPUs (AMD EPYC).", "RPBE single point, with a search for lower electronic states, in the DFT code (129 atoms): 126 s on 16 vCPUs (AMD EPYC).", "RPBE single point, with a search for lower electronic states, in the DFT code, 4 runs (128 to 317 atoms): 21 to 50 s each on one H100.", "r²SCAN relaxation, 3 runs (316 atoms): 16 to 52 s each on one H200.", "r²SCAN relaxation, 12 runs (316 to 317 atoms): 238 to 1,083 s each on 16 vCPUs (AMD EPYC, Intel Xeon).", "r²SCAN single point, with a search for lower electronic states, in the DFT code, 3 runs (316 atoms): 110 to 324 s each on one H200.", "r²SCAN single point, with a search for lower electronic states, in the DFT code, 10 runs (317 atoms): 82 to 254 s each on one H100.", "PBEsol single point, with a search for lower electronic states, in the DFT code, 2 runs (316 atoms): 38 to 41 s each on one H200.", "RPBE single point, with a search for lower electronic states, in the DFT code, 2 runs (316 atoms): 34 to 41 s each on one H200.", "r²SCAN relaxation, 6 runs (316 to 317 atoms): 52 to 76 s each on one H100."]}